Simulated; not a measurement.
{"formula": "NiU3O10", "space_group": "P-1", "property": "lattice thermal conductivity", "of": {"temperature_K": 600}, "method": {"name": "the phonons' Boltzmann equation with three-phonon, four-phonon and isotope scattering but none by spins, and wave-like tunnelling between branches, on forces from r²SCAN+U", "program": "The DFT code, phono3py 4.13 and FourPhonon 1.3, with our own scripts for the force constants"}, "notes": ["The crystal is taken as perfectly ordered, and any mixing of its elements on one kind of site, as in a solid solution, would usually lower the conductivity, and greatly if their masses differ widely.", "The conductivity is a mean over directions, for the perfect lattice as it is at 0 K, whether or not that survives to this temperature.", "The force constants were fitted to the forces in 70 randomly displaced supercells, with Born charges found by perturbation theory with PBEsol+U, on the crystal as relaxed in that, with a U of 6.2 eV on Ni.", "The forces are those of the antiferromagnetic state that was calculated, at 0 K. Heat that the spins carry is left out, and so is their scattering of phonons. That scattering would lower the lattice's part, above all where the spins are disordered. In our test at 300 K, MnF₂, MnO and MnTe, and NiO and Fe₂O₃ with a U, came out at 0.7 to 1.4 times their measured conductivities, but Cr₂O₃ at 3.4 times.", "The strongest bonds set the cubic forces' share, which says little of a loosely held atom.", "The carriers' medians are weighted by the heat that each mode carries, and that of the free path needn't be the product of the other two. These medians follow whichever modes still carry the heat, so more scattering can raise them.", "Branches are counted from the lowest at each wavevector.", "The phonons' mesh has 567 wavevectors, and a listed mode's share of the heat is that of all its equivalent wavevectors together. The modes nearest Γ also stand for the longer waves that the mesh misses, so their shares, and those of the lowest frequencies, depend on the mesh.", "Tunnelling between branches is in the conductivity, and is left out of the shares of the heat and of the medians.", "An element's sites are numbered in the order in which the structure lists them.", "The heat capacity and the diffusivity too are the vibrations' alone.", "Wavevectors q are in the reciprocal axes of the conventional cell.", "The vibrations are calculated without spin–orbit coupling, which can shift them with such heavy atoms.", "The remaining notes are on the crystal's structure and ground state.", "In our tests on oxides of divalent Mn or Ni, the gap in r²SCAN with a U was mostly too narrow, by up to 1.8 eV.", "With spin–orbit coupling a gap in r²SCAN+U is usually too narrow, so it needn't be nearer the real one than the gap without.", "r²SCAN+U can choose the wrong magnetic order, or give one to a crystal that really has none."], "caution": "Some of these results are doubtful; see the notes after them.", "structure": {"cell": {"a": 5.497, "b": 5.554, "c": 7.569, "alpha": 70.76, "beta": 70.64, "gamma": 73.11}, "sites": [["Ni", "1a", 0, 0, 0], ["U", "1b", 0, 0, 0.5], ["U", "2i", 0.4717, 0.5526, 0.2265], ["O", "2i", 0.0881, 0.9196, 0.2524], ["O", "2i", 0.2265, 0.3334, 0.3513], ["O", "2i", 0.2869, 0.2356, 0.8715], ["O", "2i", 0.3088, 0.69, 0.9628], ["O", "2i", 0.3212, 0.7153, 0.531]], "relaxed_in": "r²SCAN+U (U = 2.4 eV on Ni and 1 eV on uranium)", "starting_structure": "a calculated one from the Open Quantum Materials Database"}, "values": {"conductivity_W_per_m_K": 2.6, "conductivity_by_axis_W_per_m_K": {"a": 2.6, "b": 2.8, "c": 2.3}, "principal_conductivities_W_per_m_K": [2.3, 2.7, 2.9], "isotopically_pure_conductivity_W_per_m_K": 2.6, "conductivity_in_100_nm_grains_W_per_m_K": 2.3, "conductivity_by_axis_within_one_100_nm_grain_W_per_m_K": {"a": 2.2, "b": 2.4, "c": 2.0}, "frequency_below_which_heat_is_carried_in_100_nm_grains_cm-1": {"50%": 62, "90%": 450}, "percent_of_heat_by_the_lowest_three_branches_in_100_nm_grains": 64, "lattice_thermal_diffusivity_mm2_per_s": 0.98, "isochoric_heat_capacity_MJ_per_m3_K": 2.69, "heat_carriers": {"median_free_path_nm": 12, "median_speed_km_per_s": 2.5, "median_lifetime_ps": 4.4, "percent_of_heat_capacity_that_carries_half_the_heat": 1.2}, "frequency_below_which_heat_is_carried_cm-1": {"50%": 53, "90%": 329}, "percent_of_heat_by_frequency_cm-1": {"0 to 100": 74, "100 to 200": 11, "200 to 300": 5, "300 to 400": 2, "400 to 500": 2, "500 to 600": 2, "over 600": 5}, "percent_of_heat_by_branch": {"1": 29, "2": 23, "3": 18, "4": 3, "5": 2, "6": 2, "7 to 42": 23}, "modes_that_carry_the_most_heat": [{"branch": 1, "at": "q = (1/9, 0, 0)", "equivalent_wavevectors": 2, "frequency_cm-1": 18, "speed_km_per_s": 2.7, "lifetime_ps": 51, "percent_of_heat": 2.3}, {"branch": 3, "at": "q = (1/9, 0, 0)", "equivalent_wavevectors": 2, "frequency_cm-1": 33, "speed_km_per_s": 5.2, "lifetime_ps": 11, "percent_of_heat": 1.9}, {"branch": 3, "at": "q = (0, 1/9, 0)", "equivalent_wavevectors": 2, "frequency_cm-1": 34, "speed_km_per_s": 5.1, "lifetime_ps": 10, "percent_of_heat": 1.6}, {"branch": 1, "at": "q = (0, 1/9, 0)", "equivalent_wavevectors": 2, "frequency_cm-1": 18, "speed_km_per_s": 2.7, "lifetime_ps": 33, "percent_of_heat": 1.5}, {"branch": 3, "at": "q = (0, 0, 1/7)", "equivalent_wavevectors": 2, "frequency_cm-1": 34, "speed_km_per_s": 5.1, "lifetime_ps": 9.0, "percent_of_heat": 1.4}, {"branch": 1, "at": "q = (0, 0, 1/7)", "equivalent_wavevectors": 2, "frequency_cm-1": 18, "speed_km_per_s": 2.6, "lifetime_ps": 33, "percent_of_heat": 1.4}, {"branch": 3, "at": "q = (1/9, 0, 1/7)", "equivalent_wavevectors": 2, "frequency_cm-1": 44, "speed_km_per_s": 4.9, "lifetime_ps": 9.1, "percent_of_heat": 1.3}, {"branch": 1, "at": "q = (1/9, 1/9, 1/7)", "equivalent_wavevectors": 2, "frequency_cm-1": 21, "speed_km_per_s": 2.4, "lifetime_ps": 30, "percent_of_heat": 1.1}], "heat_capacity_weighted_anharmonic_linewidth_percent_of_frequency": 5.0, "cubic_forces_at_classical_thermal_displacements_percent_of_harmonic": 21, "four_phonon_percent_of_heat_carrying_phonons_scattering": 13, "tunnelling_percent_of_conductivity": 20}, "ground_state": {"method": "r²SCAN+U", "program": "dft", "energy_above_hull_meV_per_atom": 0, "magnetic_order": "antiferromagnetic"}, "notes_on_the_results": {"notes": ["The direction of the lowest principal value lies 13° from c.", "The conductivity would be 13% higher without four-phonon scattering, and unchanged in the relaxation-time approximation.", "Our own correction for the longest sound waves, which phono3py's mesh samples poorly, gives 10% of the conductivity.", "The grains' walls are taken to scatter every phonon. The conductivity in grains includes 0.53 W/(m K) of tunnelling, which was calculated again with the walls' scattering added to the modes' widths. The values by axis within one grain include tunnelling.", "Tunnelling isn't calculated again for the mean values without four-phonon scattering and with one isotope of each element, but is held at 0.53 W/(m K).", "By the fitted force constants, the lowest optical mode at Γ is 86 cm⁻¹, with 83% of its kinetic energy on O (33% on O3 and 20% on O4) and 17% on U (17% on U2); and the lowest mode of the waves that double the cell, at q = (0, 0, 1/2), is 51 cm⁻¹, with 86% of its kinetic energy on U (51% on U2 and 35% on U1) and 14% on O. A mode can be low because its atoms are heavy, so these shares needn't show which atom is held most loosely.", "At 600 K its phonons are strongly damped. Heat then also shifts their frequencies, which is left out, and can change the value by a third or more.", "A separate calculation of its harmonic spectrum, by frozen waves, found no imaginary mode at its own wavevectors."], "on_the_method": {"known_error": "In our test of r²SCAN near 300 K on 7 crystals with such strongly damped phonons, it was typically a factor of 1.4 from the measured value, and mostly too low. None of those was a metal or a magnet, or held hydrogen."}}, "run_times": {"this_property": ["Drawing of randomly displaced supercells: 3 s on 4 vCPUs (AMD EPYC).", "r²SCAN+U single point, 74 runs (spin-polarised): from 94 s (140 atoms, 1 k-point) to 42 min (140 atoms, 6 k-points) on 16 vCPUs, summing to 10 h.", "PBEsol+U single point, 2 runs (28 atoms, spin-polarised): 32 s (24 k-points) and 94 s (105 k-points) on 16 vCPUs (AMD EPYC).", "PBEsol+U relaxation (28 atoms, 24 k-points, spin-polarised, 9 steps): 3.4 min on 16 vCPUs (AMD EPYC).", "PBEsol+U single point with band energies, 2 runs (28 atoms, 105 k-points, spin-polarised): 99 s (bands at 30 k-points) and 2.1 min (bands at 112 k-points) on 16 vCPUs (AMD EPYC).", "PBEsol+U DFPT permittivity and Born charges with their ground state (28 atoms, 48 k-points, 96-point k-mesh for the field's response in a reduced basis, spin-polarised): 13 min on 16 vCPUs (AMD EPYC).", "phono3py and FourPhonon, phonon Boltzmann transport with three-phonon scattering and randomly sampled four-phonon processes, after a fit of force constants to given forces (14 atoms, 567 three-phonon q-points): 6.7 min on 16 vCPUs (AMD EPYC).", "Together these used 168 vCPU-hours."]}}